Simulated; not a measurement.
{"formula": "KY3F10", "space_group": "Fm-3m", "property": "point defect", "of": {"defect": "Mg on Y's site"}, "method": {"name": "r²SCAN supercell at one k-point, searched from several starting structures in PBEsol, corrected for its size, and set against HSE06's band edges", "program": "VASP 6.6.1, with our DFT code for the band edges and the permittivity, and pydefect 0.10.1 for the correction", "known_error": "Twenty-four acceptors' levels were 0.26 eV from measured ones on average, and mostly too deep, and localised holes were up to 0.8 eV too deep; formation energies were 0.5 eV off for Schottky and Frenkel pairs, nearly all in halides, and a like calculation of neutral oxygen vacancies was 0.8 eV off."}, "notes": ["Charges from +1 to −1 were calculated, in a supercell of 112 atoms whose images lie 11.5 Å apart. There, at one mean-value k-point, away from Γ, VASP relaxed ten defect structures with PBEsol, and then, with r²SCAN, the best at each charge that the defect held. A relaxation stops, often at its first step in the second functional, once it is predicted to gain under 4 meV more in the first or 8 meV in the second, and that gain is counted. One that runs out of steps may have up to 50 meV left. The size correction (after Kumagai and Oba) uses a static permittivity of 9.4.", "Each charge's spin was chosen at a k-point that splits degenerate levels, and in PBEsol unless another came close there, so a higher one may be the true one. Only the nearest neighbours are listed, so longer bonds may be left out. HSE06 often makes so wide a gap too narrow, by a few tenths of an eV or, in the widest, by over 2 eV, so levels may lie further from one edge or both than is given, and one just inside the true gap may be missed. The edges' error also passes into the formation energies of charged states, and of those with a shallow or localised carrier.", "The remaining notes are on the crystal's structure and ground state.", "The gap of a halide in r²SCAN is typically 25 to 35% too narrow, by our tests."], "caution": "Some of these results are doubtful; see the notes after them.", "values": {"host_band_gap_eV": 9.16, "stable_charges": [1, 0, -1], "transition_levels": [{"charges": "+1/0", "above_valence_band_eV": null, "below_conduction_band_eV": null}, {"charges": "0/-1", "above_valence_band_eV": 3.14, "below_conduction_band_eV": 6.02, "kind": "hole localised at the defect"}], "formation_energy_with_fermi_level_at_valence_band_top_eV": {"+1": null, "0": 0.98, "-1": 4.12}, "formation_energy_with_fermi_level_in_mid_gap_eV": -0.46, "growth_for_these_energies": {"favours_the_defect": "most", "chemical_potentials_from_elements_at_0_K_eV": {"Mg": -9.33, "Y": -14.67}, "in_equilibrium_with": ["F₂ gas at 1000 K and 1 bar", "solid YF₃ from the Materials Project", "solid KMgF₃ from the Materials Project"]}, "unpaired_electrons": {"+1": 2, "0": 1, "-1": 0}, "capture_of_a_carrier": {"charge_before": 0, "captures": "electron", "zero_phonon_line_eV": 6.02, "relaxation_energy_eV": 2.8, "mean_phonon_energy_meV": 54, "huang_rhys_factor": 52.0, "classical_barrier_to_nonradiative_capture_eV": 0.92, "emission_peak_if_radiative_eV": 3.22, "emission_width_at_300_K_eV": 1.04}}, "structure": {"cell": {"a": 11.54}, "sites": [["K", "8c", 0.25, 0.25, 0.25], ["Y", "24e", 0.2599, 0, 0], ["F", "32f", 0.3879, 0.3879, 0.3879], ["F", "48h", 0, 0.1659, 0.1659]], "relaxed_in": "r²SCAN", "starting_structure": "a measured one from the Crystallography Open Database"}, "ground_state": {"method": "r²SCAN", "program": "our DFT code", "energy_above_hull_meV_per_atom": 0, "magnetic_order": "none"}, "notes_on_the_results": {"notes": ["Aligned by the mean electrostatic potential, HSE06's valence-band top lies 1.06 eV below r²SCAN's, and its conduction-band bottom 0.46 eV above r²SCAN's, whose gap is 7.64 eV with the supercell's settings. Unless it is said below, a deep level stays put while those edges move, so its depth changes by that edge's shift.", "At the level (0/−1) the hole is localised on a pair of F that were 2.61 Å apart. Its energy is taken from the orbital that it empties, in the distorted cell with that orbital filled, since r²SCAN would spread it out, and moves with the valence-band top from r²SCAN to HSE06.", "At a charge of −1, it has 8 F at 2.04 to 2.53 Å, where Y had 8 F at 2.20 to 2.35 Å. At a charge of +1, with two unpaired electrons and 95% of the atoms' spin on four F, it has 8 F at 2.09 to 2.17 Å, where Y had 8 F at 2.20 to 2.35 Å, and lies 0.4 Å off the site. At a charge of 0 the defect has the localised hole. It is shared by two F, which close from 2.61 to 1.97 Å and hold 49% and 47% of its orbital.", "At a charge of 0 the defect can capture an electron from the conduction-band bottom, which frees 6.02 eV. The atoms then move, by 4.2 amu^½ Å in mass-weighted distance, and give 2.80 eV to phonons, so the emission peaks at 3.22 eV. Of that relaxation, 0.56 eV is the correction for the cell's size, mostly for the ions' polarisation beyond it. The motion and its forces are only those within the cell. By the forces that set off that motion, the phonons' mean energy is 54 meV, and so the Huang–Rhys factor is 52. That makes the band 0.92 eV wide at half its height in the cold, and 1.04 eV at 300 K. The two states' parabolas cross 0.92 eV up, which is the classical barrier to capture without light. Any error in HSE06's gap passes into these energies. Stiff modes rule the phonons' mean energy, so the Huang–Rhys factor is a lower bound. The electron is taken from its band's edge, though by this method it first traps itself in this crystal, by 1.15 eV, which would lower the zero-phonon line by as much. In our tests in GaN, this method's emission peaks were 0.15 to 0.9 eV too low.", "At a charge of +1 the second hole comes out 2.91 eV less deep than the first, but from plain r²SCAN, which tends to spread such carriers. So that charge may well lie lower, and its energy and levels aren't settled. By this method a hole also traps itself in the perfect crystal, by 1.94 eV, so no more than the rest of its depth binds it to the defect.", "These numbers aren't settled, and are only for information. With the Fermi level at the valence-band top, the formation energy came out at 0.76 eV at a charge of +1. Counted from the valence-band top, the runs put the level (+1/0) at 0.23 eV.", "F₂ is taken as no richer than at 1000 K and 1 bar, and all else is at 0 K. With the Fermi level less than 5.04 eV below the conduction-band bottom its energy is below zero, so it would form until it had pushed the Fermi level back."]}, "run_times": {"this_property": ["Our DFT code, r²SCAN single point (28 atoms, 3×3×3 k-mesh): 7 s on 4 vCPUs (AMD EPYC).", "Our DFT code, HSE06 single point (28 atoms, 16 k-points): 31 s on 16 vCPUs (AMD EPYC).", "Our DFT code, r²SCAN single point with band energies (28 atoms, 4×4×4 k-mesh, bands at 4 k-points): 10 s on 4 vCPUs (AMD EPYC).", "Our DFT code, r²SCAN DFPT Γ-point phonons, permittivity and Born charges with their ground state (28 atoms, 3×3×3 k-mesh, further k-points of its own for the field's response): 38 s on 16 vCPUs (AMD EPYC).", "pydefect, finite-size charge corrections, 16 runs: 2 to 4 s each on 4 vCPUs, summing to 42 s.", "Its runs, timed or not, include those on the perfect crystal, and any on an element, but not those behind its hull of competing phases."]}}